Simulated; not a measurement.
{"formula": "CaSiO3", "space_group": "P2_1/c", "property": "band gap under pressure", "method": {"name": "r²SCAN, from cells of slightly less and more volume with the shape and atoms relaxed, at 0 K", "program": "dft", "known_error": "In our tests of r²SCAN on nine mostly stiff crystals without moments, the gap's dE/d ln V was on average 1.0 eV from the measured one and its dE/dP 7 meV per GPa, though a soft crystal's error per GPa can be many times that."}, "notes": ["The remaining notes are on the crystal's structure and ground state.", "The gap in r²SCAN is typically 20 to 30% too narrow, by our tests."], "values": {"gap_slope_with_pressure_meV_per_GPa": 37.2, "gap_slope_with_log_volume_eV": -3.8, "least_direct_gap_slope_with_log_volume_eV": -4.17, "hydrostatic_bulk_modulus_GPa": 102}, "measured": ["Measured on CaSiO3 (cubic perovskite, Pm-3m): bulk modulus 236 GPa (300 K, isothermal, third-order Birch-Murnaghan fit, P-V equation of state).", "Measured on CaSiO3 (perovskite, Pm-3m): bulk modulus 246 GPa (from high-pressure compression data, K0' = 4, not quenchable).", "Measured on CaSiO3 (perovskite, Pm-3m): bulk modulus 246 GPa (third-order Birch-Murnaghan fit, X-ray diffraction compression)."], "structure": {"cell": {"a": 7.075, "b": 7.32, "c": 15.417, "beta": 95.51}, "sites": [["Ca", "4e", 0.0289, 0.1246, 0.2527], ["Ca", "4e", 0.2601, 0.6266, 0.5998], ["Ca", "4e", 0.2632, 0.1218, 0.602], ["Si", "4e", 0.2306, 0.1584, 0.9075], ["Si", "4e", 0.2306, 0.5924, 0.9076], ["Si", "4e", 0.4434, 0.6238, 0.3015], ["O", "4e", 0.0346, 0.6392, 0.8494], ["O", "4e", 0.0358, 0.1124, 0.8479], ["O", "4e", 0.2337, 0.1223, 0.0092], ["O", "4e", 0.2369, 0.6278, 0.0099], ["O", "4e", 0.2725, 0.1242, 0.39], ["O", "4e", 0.2997, 0.6238, 0.2144], ["O", "4e", 0.3299, 0.1253, 0.201], ["O", "4e", 0.4063, 0.6967, 0.8644], ["O", "4e", 0.4076, 0.0556, 0.8642]], "relaxed_in": "r²SCAN", "starting_structure": "a measured one from the Crystallography Open Database"}, "ground_state": {"method": "r²SCAN", "program": "dft", "energy_above_hull_meV_per_atom": 0, "band_gap_eV": 5.61, "magnetic_order": "none"}, "notes_on_the_results": {"notes": ["With 2% less and more volume (steps of 0.02 in ln V), and the shape and atoms relaxed, the pressure changes by +2.14 and −1.94 GPa, which is a bulk modulus of 102 GPa. Each 1% of volume changes a by 0.35%, b by 0.26% and c by 0.41%, and the angles too.", "The r²SCAN gap changes by +76 meV when squeezed and by −76 meV when stretched, so dE/d ln V is −3.80 eV and dE/dP is 37.2 meV per GPa.", "The least direct gap changes by +84 meV when squeezed and by −83 meV when stretched, so its dE/d ln V is −4.17 eV and its dE/dP is 40.8 meV per GPa."]}, "run_times": {"this_property": ["r²SCAN relaxation in a fixed cell, 7 runs (60 atoms, 60 k-points): from 49 s (3 steps) to 95 s (4 steps) on 16 vCPUs (AMD EPYC), summing to 9.2 min.", "r²SCAN single point with band energies, 3 runs (60 atoms, bands at 26 k-points): from 27 s to 34 s (both of those: 18 k-points) on 16 vCPUs (AMD EPYC), summing to 91 s.", "Together these used 2.9 vCPU-hours."]}}